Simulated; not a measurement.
{"film": "amorphous In–Ga–Zn oxide (In:Ga:Zn = 1:4:1)", "defect": "an oxygen vacancy", "method": "Plane-wave PAW DFT in VASP 6.6.1, with the potentials In_d, Ga_d_GW, Zn, O and H, at 450 eV, in a periodic amorphous cell of about 72 metal atoms, made self-consistent at the one k-point (¼, ¼, ¼). Each run begins with a rough one in PBEsol, which in a charged cell gives a BRMIX warning, as it starts from neutral atoms. Every run is a single point at a structure that r²SCAN relaxed in our DFT code, in a cell that a learned potential had quenched. A defect's structure is a minimum from a search about one site. It needn't be the lowest there, nor its charge the stable one. The cell has one defect for about 100 O, and a uniform background cancels any charge. Its O are matched to the perfect film's by the least movement, which also names any vacant site, and a distance from the defect is from the nearest of that site and its H. r²SCAN and LAK are meta-GGAs, and HSE06 is a screened hybrid. A quadrupole coupling, as NMR sees it, is C_Q = eQV_zz/h, where V_zz is the largest principal value in size of the electric field gradient at the nucleus, with the atoms at rest and no spin. η is that tensor's asymmetry, from 0 to 1, and near 1 the sign of C_Q means little. Q is 2.85783 for ²H, −25.58 for ¹⁷O, 772 for ¹¹⁵In, 107 for ⁷¹Ga and 122 for ⁶⁷Zn, in mb (Pyykkö, Mol. Phys. 116, 1328, 2018), the last good to 8%. The cores are frozen, so their polarisation is left out. The atoms described are any H, any hydroxyl's O, the nearest metal to any H on metal and, where electrons are trapped, the nearby metal or pair of metals whose spheres gain most s electrons in r²SCAN. Beside an H, those must also match the metals that hold the electrons in our DFT code. If that leaves no O or no metal, the most changed one is added, which is that within 4 Å whose 1s level the defect moves most, up or down. In, Ga and Zn count as bonded to O within 2.65, 2.35 and 2.5 Å, and to H within 2.45, 2.2 and 2.25, and H to O within 1.3.", "film's_making": "The film is modelled by 8 cubic, periodic and stoichiometric cells of 174 atoms, with no surface and no hydrogen of their own. A learned potential cooled each from a melt, at 10 K/ps from 1,900 to 700 K, at no pressure. r²SCAN relaxed the cells to zero pressure, though a cube keeps a shear stress of about 1 GPa, and aged them: it put a vacancy (neutral, and +2) or a proton at each O, or a hydride beside each metal atom, relaxed, undid that and relaxed again, and kept any form that was over 0.04 eV lower with no O–O or metal–metal bond. A wider search can still find lower ones. A sputtered or ALD film isn't made so, and its structure may differ.", "known_errors": "Against PySCF's r²SCAN with all electrons in 11 small molecules, the gradients at In, Ga and Zn were on average 10 to 12% too small with the usual potentials, and 2 to 4% with semicore ones, which free the next s and p shells. With either they were about 4% too small at O, and 3% too large at H. In four cells of amorphous InGaZnO₄, semicore potentials raised In's by 10%, Ga's by 9% and Zn's by 4%. No value here is corrected for that. In five defects' cells with the usual potentials, a cutoff of 600 eV or four k-points moved an element's in r²SCAN by under 1% on average. No larger cell was tried, and no second code has repeated a film.", "lab_check": "Against seven measured couplings of Zn, Ga and O in crystalline oxides and hydroxides, r²SCAN's median miss was 20%, which misses our bar of 15%, LAK's 20% and HSE06's 18%. r²SCAN's were 20 to 26% too small at three Ga, 43% at the one Zn, and up to 17% too large at three O. With semicore potentials, which we tried afterwards, its median miss was 18%. We found none at In or H, or in a film.", "series": "Quadrupole couplings: oxygen vacancies in amorphous In–Ga–Zn oxide (In:Ga:Zn = 1:4:1)", "cell": {"name": "cell 6, site 145", "atoms_with_no_defect": "In12 Ga48 Zn12 O102", "side_Å": 13.08, "film's_density_g/cm³": 5.53}, "charge": "0", "metals_about_the_vacant_site_in_the_perfect_film": "Ga3", "atoms_within_4_Å_of_the_defect_or_described_below,_by_their_numbers_in_this_cell,_xyz_in_Å": "the vacant site: 0.00 0.00 0.00; Ga 42: -0.31 -1.08 0.75; Ga 35: 1.64 0.00 -0.30; O 164: -1.40 -0.75 -0.82; Ga 21: -1.36 1.10 -0.97; O 137: -1.25 1.97 0.71; O 95: 1.78 1.94 -0.17; O 117: -1.57 -0.46 2.10; O 123: 0.05 1.76 -2.08; O 83: 1.86 -0.36 -2.15; O 168: -0.70 -2.85 1.22; Ga 32: -1.81 1.36 2.45; O 115: 3.43 0.13 0.53; Ga 15: 1.20 3.13 -1.49; O 106: 1.75 -3.16 -0.72; Ga 19: -2.70 -2.05 -1.44; Ga 47: 0.75 0.79 -3.55; O 163: -2.73 1.75 -1.94; Ga 23: 3.23 1.97 0.94; O 172: 1.80 -2.35 2.63", "about_this_form": ["The film doesn't go back once this defect is undone, so its changes include a lasting rearrangement."], "nuclei": [{"nucleus": "¹⁷O of atom 137", "is": "the most changed O within 4 Å", "neighbours_(and_how_many_O_each_metal_has)": "Ga at 1.90 Å (4 O), Ga at 1.92 Å (4 O), In at 2.08 Å (4 O)", "from_the_defect_Å": 2.44, "in_the_perfect_film": "Ga at 1.87 Å (4 O), Ga at 1.91 Å (6 O), In at 2.02 Å (4 O)", "moved_from_there_Å": 0.47, "in_the_perfect_film_in_r²SCAN": {"C_Q_MHz": 6.26, "η": 0.47}, "C_Q_MHz": {"r²SCAN": 6.42, "LAK": 6.02, "HSE06": 6.63}, "η": {"r²SCAN": 0.37, "LAK": 0.39, "HSE06": 0.35}}, {"nucleus": "⁷¹Ga of atom 35", "is": "a metal with a share of the trapped electrons", "neighbours": "O at 1.90, 1.95 and 1.97 Å; nearest metal Ga at 2.46 Å", "from_the_defect_Å": 1.67, "in_the_perfect_film": "O at 1.80, 1.85, 1.88 and 1.98 Å; nearest metal Ga at 2.89 Å", "moved_from_there_Å": 1.16, "s_electrons_gained_in_r²SCAN": 0.11, "in_the_perfect_film_in_r²SCAN": {"C_Q_MHz": 28.5, "η": 0.27}, "C_Q_MHz": {"r²SCAN": -26.8, "LAK": -28.2, "HSE06": -27.7}, "η": {"r²SCAN": 0.87, "LAK": 0.83, "HSE06": 0.86}}, {"nucleus": "⁷¹Ga of atom 42", "is": "a metal with a share of the trapped electrons", "neighbours": "O at 1.87, 1.94 and 1.95 Å; nearest metal Ga at 2.46 Å", "from_the_defect_Å": 1.35, "in_the_perfect_film": "O at 1.82, 1.85, 1.88 and 1.88 Å; nearest metal Zn at 2.81 Å", "moved_from_there_Å": 1.07, "s_electrons_gained_in_r²SCAN": 0.07, "in_the_perfect_film_in_r²SCAN": {"C_Q_MHz": 31.6, "η": 0.46}, "C_Q_MHz": {"r²SCAN": -26.9, "LAK": -28.3, "HSE06": -28.3}, "η": {"r²SCAN": 0.3, "LAK": 0.28, "HSE06": 0.29}}], "other_atoms_within_4_Å": {"columns": "the atom (and its neighbours), its distance from the defect in Å, C_Q in MHz in the perfect film in r²SCAN, the same here in r²SCAN, LAK and HSE06, and η here in r²SCAN", "rows": ["O 164 (Ga3) 1.79 5.68 6.09 5.71 6.29 0.71", "Ga 21 (4 O, was 6 O) 2.00 17.9 -12.3 -12.2 -12.8 0.64", "O 95 (Ga3) 2.63 4.03 4.82 4.45 5.02 0.33", "O 117 (Ga3) 2.66 6.40 6.31 5.94 6.53 0.58", "O 123 (Ga3) 2.73 3.82 7.06 6.74 7.17 0.24", "O 83 (Ga3) 2.87 5.05 5.54 5.22 5.74 0.34", "O 168 (InGa2Zn) 3.18 2.19 -2.59 -2.48 -2.68 0.86", "Ga 32 (4 O) 3.33 -18.9 -16.9 -16.9 -17.7 0.37", "O 115 (Ga3, was Ga2) 3.47 -4.80 5.48 5.16 5.67 0.28", "Ga 15 (4 O, was 5 O) 3.66 19.7 15.8 15.8 16.3 0.56", "O 106 (In2Ga) 3.68 5.09 3.23 3.00 -3.43 1.00", "Ga 19 (5 O, was 4 O) 3.68 -18.5 -11.7 -11.8 -12.2 0.26", "Ga 47 (5 O) 3.71 16.0 -17.8 -18.1 -18.6 0.79", "O 163 (InGa2) 3.77 5.03 5.05 4.74 5.19 0.24", "Ga 23 (4 O) 3.90 -14.9 -19.1 -19.1 -19.9 0.64", "O 172 (In3) 3.96 5.39 4.98 4.66 5.22 0.21"]}, "run_times": ["r²SCAN ground state, with core levels and field gradients, in VASP, 2 runs (173 to 174 atoms): 579 to 822 s each on 16 vCPUs (Intel Xeon).", "LAK ground state, with core levels and field gradients, in VASP (173 atoms): 884 s on 16 vCPUs (Intel Xeon).", "HSE06 ground state, with core levels and field gradients, in VASP (173 atoms): 3,871 s on 16 vCPUs (AMD EPYC)."]}